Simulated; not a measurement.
{"material": "Pm-3n V₃Sb(100) on Fd-3m SrPd₂(100)", "family": "joints between two conductors", "design": {"substrate": "SrPd2", "film": "V3Sb", "fit": 1}, "method": "One abrupt interface between two stoichiometric slabs in vacuum, at 0 K, with the film strained to the substrate. Indices are on the axes of each space group's standard setting. Each crystal was relaxed beforehand in r²SCAN+rVV10 in VASP. The learned potential PET-MAD ranked its faces and endings, and with D3 chose the arrangement, and but for magnetic metals and some other magnets set the film's thinning and inner displacements and each slab's far face, which DFT holds as they are. r²SCAN+rVV10 in our DFT code (PAW, 480 eV, dipole correction) relaxed up to 6 Å on each side of the interface, and the same atoms of each slab alone, for up to three pairs of endings. The values are those of the pair with the highest work of separation less the cost of its two cuts, which is the potential's less what the bare slabs gain in DFT.", "check_against_measurements": {"summary": "The works were compared with published values for 30 pairs. The 6 pairs of solid elements, whose values rest on estimated surface energies, were 0.27 J/m² off (root mean square), but the 24 of a metal on a carbide, nitride or boride, mostly measured as liquid drops and then raised by 28% (the median by which the solid metals' calculated surface energies exceed their liquids' measured surface tensions), were 1.3 J/m² too high on average, and their differences hardly beat predicting none (1.15 against 1.26 J/m²). The work functions of 41 faces, nearly all of elements, were 0.31 eV off, and 0.11 eV too low on average. Works between other compounds, and the distance, are unchecked. About a fifth of the library was added after this comparison: most of its magnets, ordered alloys and semimetals, every crystal of over 24 atoms, and those with Pr, Nd or a noble gas.", "properties": {"work of separation": {"bar": "missed, with an error in a change of 1.18 J/m², against a bar of 0.45 and 1.44 for predicting no change", "least_change_taken_as_resolved": "1.45 J/m²"}, "contact potential": {"bar": "missed, with an error in a change of 0.41 eV, against a bar of 0.30 and 0.82 for predicting no change", "least_change_taken_as_resolved": "0.45 eV"}}}, "warnings": ["Nothing tests how far the two crystals would react in time, or whether this interface could be grown. Other faces, endings or oxygen contents can give very different values."], "substrate": {"formula": "SrPd2", "space_group": "Fd-3m", "lattice_lengths_A": [7.834, 7.834, 7.834], "face": "(100)", "cells_in_the_ending": 1, "outer_planes_before_relaxing": "Pd₂, Sr at 1.0 Å, Pd₂ at 2.0 Å, Sr at 2.9 Å", "on_the_relaxed_bare_face": "each element's outermost atom lies at a depth of 0.0 Å for Pd and 0.3 Å for Sr", "bare_work_function_eV": 3.85}, "film": {"formula": "V3Sb", "space_group": "Pm-3n", "lattice_lengths_A": [4.899, 4.899, 4.899], "face": "(100)", "cells_in_the_ending": 1, "outer_planes_before_relaxing": "V, V₂Sb at 1.2 Å, V at 2.4 Å", "on_the_relaxed_bare_face": "each element's outermost atom lies at a depth of 0.0 Å for V and 0.9 Å for Sb", "note": "The lattice lengths are the unstrained crystal's, and the bare levels the strained film's.", "bare_work_function_eV": 3.54}, "fit": "5 cells of V₃Sb(100) on 4 of SrPd₂(100), with [02-1] along [011], in 122.7 Å² and 172 atoms; the film is strained by +1.1% and +1.1% in the plane and −0.4% along its normal", "values": {"work_of_separation_J_per_m2": 2.78, "shortest_distance_across_A": 2.32, "contact_potential_eV": -0.31}, "standard_errors": {}, "definitions": {"work_of_separation_J_per_m2": "The energy to part the interface into two relaxed slabs, with the film still strained.", "shortest_distance_across_A": "The shortest distance between an atom of the substrate and one of the film.", "contact_potential_eV": "The film's work function less the substrate's, on the bare faces that join."}, "search": ["the learned potential PET-MAD, with D3's dispersion, relaxed 96 placings of 6 pairs of endings, and has a work of separation of 3.00 J/m² for this one", "SrPd₂ ends, before relaxing and in one cell of its face, in Pd₂, Sr at 1.0 Å, Pd₂ at 2.0 Å, Sr at 2.9 Å", "V₃Sb ends, before relaxing and in one cell of its face, in V, V₂Sb at 1.2 Å, V at 2.4 Å"], "other_endings": ["in the same DFT with SrPd₂ ending in Pd, Sr at 1.0 Å, Pd₂ at 2.0 Å, Sr at 2.9 Å (the cut goes through a plane of Pd₂, and leaves it partly filled, with Pd), which ranks 0.35 J/m² behind: contact potential +0.40 eV and work of separation 2.54 J/m², with a bare work function of 3.15 eV for SrPd₂ and V–Pd nearest across (its joined cell's furthest atom, of V, moved 1.89 Å; less sure, for a rearranged joined cell)", "in the same DFT with V₃Sb ending in V₂Sb, V at 1.2 Å, V₂Sb at 2.4 Å, which ranks 0.39 J/m² behind: contact potential +0.21 eV and work of separation 2.34 J/m², with a bare work function of 4.06 eV for V₃Sb and V–Pd nearest across (its joined cell's furthest atom, of Sr, moved 0.64 Å)"], "bonding": "shortest distance across 2.32 Å (V–Pd, the film's atom first); contacts within 1.17 times their covalent radii and 0.7 Å of both atoms' shortest: V–Pd 22.8 per nm² at 2.32–3.19 Å, Sb–Pd 4.9 per nm² at 2.66–3.05 Å, V–Sr 4.9 per nm² at 3.14–3.65 Å, Sb–Sr 1.6 per nm² at 3.40 Å", "structure": {"cell_A": [[11.078, 0.0, 0.0], [0.0, 11.078, 0.0], [0.0, 0.0, 36.0]], "symbols": "Sr Pd Pd Sr Pd Pd Sr Pd Pd Sr Pd Pd Sr Pd Pd Sr Pd Pd Sr Pd Pd Sr Pd Pd Sr Pd Pd Sr Pd Pd Sr Pd Pd Sr Pd Pd Sr Pd Pd Sr Pd Pd Sr Pd Pd Sr Pd Pd Sr Pd Pd Sr Pd Pd Sr Pd Pd Sr Pd Pd Sr Pd Pd Sr Pd Pd Sr Pd Pd Sr Pd Pd V V Sb V V V Sb V V V Sb V V V Sb V V V Sb V V V Sb V V V Sb V V V Sb V V V Sb V V V Sb V V V Sb V V V Sb V V V Sb V V V Sb V V V Sb V V V Sb V V V Sb V V V Sb V V V Sb V V V Sb V V V Sb V V V Sb V V V Sb V V V Sb V V V Sb V", "substrate_atoms": 72, "positions_from_the_learned_potential_A": [[5.54, 0.0, 6.51], [1.42, 2.77, 7.6], [4.11, 2.77, 7.6], [2.77, 0.0, 8.65], [0.0, 4.17, 9.49], [0.0, 1.38, 9.49], [2.77, 2.77, 10.53], [4.16, 0.0, 11.47], [1.38, 0.0, 11.47], [5.54, 2.77, 12.46], [2.81, 1.41, 13.44], [2.73, 4.2, 13.4], [11.08, 0.0, 14.47], [1.37, 2.76, 15.31], [4.06, 3.0, 15.38], [2.79, 0.02, 16.5], [0.22, 4.22, 17.26], [0.19, 1.34, 17.39], [5.54, 5.54, 6.51], [1.42, 8.31, 7.6], [4.11, 8.31, 7.6], [2.77, 5.54, 8.65], [0.0, 9.71, 9.49], [0.0, 6.92, 9.49], [2.77, 8.31, 10.53], [4.16, 5.54, 11.47], [1.38, 5.54, 11.47], [5.54, 8.31, 12.46], [2.75, 6.97, 13.43], [2.73, 9.74, 13.46], [0.0, 5.54, 14.33], [1.41, 8.34, 15.52], [4.16, 8.39, 15.31], [2.69, 5.74, 16.39], [10.88, 9.75, 17.39], [10.84, 6.86, 17.27], [11.08, 0.0, 6.51], [6.96, 2.77, 7.6], [9.65, 2.77, 7.6], [8.31, 0.0, 8.65], [5.54, 4.17, 9.49], [5.54, 1.38, 9.49], [8.31, 2.77, 10.53], [9.7, 0.0, 11.47], [6.92, 0.0, 11.47], [11.08, 2.74, 12.48], [8.35, 1.34, 13.45], [8.33, 4.11, 13.42], [5.54, 0.0, 14.38], [6.91, 2.69, 15.31], [9.66, 2.73, 15.51], [8.29, 11.04, 16.5], [5.88, 4.18, 17.3], [5.32, 1.63, 17.19], [11.08, 5.54, 6.51], [6.96, 8.31, 7.6], [9.65, 8.31, 7.6], [8.31, 5.54, 8.65], [5.54, 9.71, 9.49], [5.54, 6.92, 9.49], [8.31, 8.31, 10.53], [9.7, 5.54, 11.47], [6.92, 5.54, 11.47], [0.0, 8.35, 12.47], [8.35, 6.88, 13.39], [8.28, 9.67, 13.44], [5.53, 5.54, 14.36], [7.02, 8.07, 15.37], [9.7, 8.31, 15.31], [8.37, 5.34, 16.36], [5.78, 9.44, 17.19], [5.19, 6.9, 17.29], [5.52, 8.31, 29.09], [3.31, 7.2, 29.09], [5.52, 5.53, 29.49], [7.74, 6.65, 28.16], [4.97, 6.64, 26.93], [6.08, 4.43, 26.93], [6.63, 8.86, 26.79], [7.74, 6.64, 25.67], [5.52, 8.31, 24.44], [3.32, 7.2, 24.44], [5.52, 5.54, 24.44], [7.74, 6.64, 23.21], [4.97, 6.65, 22.0], [6.08, 4.43, 22.0], [6.65, 8.84, 22.08], [7.74, 6.68, 20.68], [5.57, 8.35, 19.69], [3.28, 7.13, 19.65], [5.52, 5.54, 19.52], [7.42, 7.6, 18.31], [7.74, 3.87, 29.09], [5.52, 2.77, 29.09], [7.74, 1.1, 29.49], [9.96, 2.21, 28.16], [7.19, 2.21, 26.93], [8.29, 11.08, 26.93], [8.85, 4.43, 26.79], [9.96, 2.21, 25.67], [7.73, 3.87, 24.44], [5.53, 2.77, 24.44], [7.74, 1.11, 24.44], [9.96, 2.23, 23.22], [7.18, 2.26, 22.04], [8.31, 0.0, 22.03], [8.86, 4.45, 22.03], [9.98, 2.25, 20.72], [7.78, 3.96, 19.64], [5.48, 2.73, 19.69], [7.77, 1.19, 19.59], [9.51, 2.82, 18.33], [1.09, 6.09, 29.09], [9.96, 4.98, 29.09], [1.09, 3.32, 29.49], [3.31, 4.43, 28.16], [0.54, 4.43, 26.93], [1.65, 2.21, 26.93], [2.2, 6.64, 26.79], [3.31, 4.43, 25.67], [1.09, 6.09, 24.44], [9.97, 4.99, 24.44], [1.09, 3.32, 24.44], [3.31, 4.43, 23.21], [0.54, 4.42, 21.95], [1.65, 2.19, 22.01], [2.19, 6.62, 22.03], [3.31, 4.39, 20.68], [1.13, 6.08, 19.59], [9.92, 5.0, 19.58], [1.14, 3.23, 19.51], [3.65, 3.44, 18.3], [3.31, 1.66, 29.09], [1.09, 0.55, 29.09], [3.31, 9.97, 29.49], [5.52, 11.08, 28.16], [2.75, 11.07, 26.93], [3.86, 8.86, 26.93], [4.42, 2.21, 26.79], [5.53, 11.07, 25.67], [3.3, 1.66, 24.44], [1.1, 0.56, 24.44], [3.31, 9.97, 24.44], [5.52, 11.08, 23.26], [2.74, 11.07, 22.03], [3.87, 8.82, 22.04], [4.4, 2.23, 22.08], [5.53, 11.08, 20.93], [3.37, 1.55, 19.72], [1.05, 0.43, 19.61], [3.28, 9.89, 19.59], [5.52, 11.07, 18.82], [9.96, 10.52, 29.09], [7.74, 9.41, 29.09], [9.95, 7.75, 29.49], [1.09, 8.86, 28.16], [9.4, 8.86, 26.93], [10.51, 6.64, 26.93], [11.06, 11.07, 26.79], [1.09, 8.86, 25.67], [9.95, 10.52, 24.44], [7.75, 9.42, 24.44], [9.96, 7.75, 24.44], [1.09, 8.85, 23.22], [9.4, 8.88, 22.01], [10.52, 6.66, 21.96], [11.07, 11.08, 22.05], [1.08, 8.82, 20.72], [10.0, 10.65, 19.62], [7.68, 9.52, 19.71], [9.92, 7.86, 19.51], [1.55, 8.25, 18.33]], "relaxed_positions_A": [[5.54, 0.0, 6.51], [1.42, 2.77, 7.6], [4.11, 2.77, 7.6], [2.77, 0.0, 8.65], [0.0, 4.17, 9.49], [0.0, 1.38, 9.49], [2.77, 2.77, 10.53], [4.16, 0.0, 11.47], [1.38, 0.0, 11.47], [5.54, 2.78, 12.46], [2.8, 1.41, 13.44], [2.74, 4.2, 13.4], [11.08, 0.0, 14.47], [1.37, 2.78, 15.31], [4.05, 2.98, 15.4], [2.77, 0.03, 16.55], [0.18, 4.19, 17.28], [0.21, 1.35, 17.39], [5.54, 5.54, 6.51], [1.42, 8.31, 7.6], [4.11, 8.31, 7.6], [2.77, 5.54, 8.65], [0.0, 9.71, 9.49], [0.0, 6.92, 9.49], [2.77, 8.31, 10.53], [4.16, 5.54, 11.47], [1.38, 5.54, 11.47], [5.54, 8.31, 12.46], [2.76, 6.96, 13.43], [2.75, 9.74, 13.46], [-0.0, 5.54, 14.34], [1.41, 8.35, 15.49], [4.17, 8.37, 15.32], [2.67, 5.73, 16.43], [10.87, 9.74, 17.39], [10.88, 6.89, 17.28], [11.08, 0.0, 6.51], [6.96, 2.77, 7.6], [9.65, 2.77, 7.6], [8.31, 0.0, 8.65], [5.54, 4.17, 9.49], [5.54, 1.38, 9.49], [8.31, 2.77, 10.53], [9.7, 0.0, 11.47], [6.92, 0.0, 11.47], [11.07, 2.74, 12.48], [8.33, 1.34, 13.45], [8.32, 4.12, 13.43], [5.54, 0.0, 14.39], [6.91, 2.71, 15.32], [9.66, 2.73, 15.49], [8.3, 11.05, 16.55], [5.88, 4.17, 17.35], [5.32, 1.63, 17.22], [11.08, 5.54, 6.51], [6.96, 8.31, 7.6], [9.65, 8.31, 7.6], [8.31, 5.54, 8.65], [5.54, 9.71, 9.49], [5.54, 6.92, 9.49], [8.31, 8.31, 10.53], [9.7, 5.54, 11.47], [6.92, 5.54, 11.47], [0.01, 8.34, 12.48], [8.33, 6.88, 13.4], [8.28, 9.67, 13.44], [5.54, 5.54, 14.39], [7.02, 8.1, 15.4], [9.7, 8.31, 15.31], [8.4, 5.35, 16.43], [5.76, 9.45, 17.22], [5.19, 6.91, 17.35], [5.53, 8.31, 29.17], [3.31, 7.2, 29.17], [5.53, 5.54, 29.57], [7.74, 6.65, 28.24], [4.97, 6.64, 27.01], [6.08, 4.43, 27.01], [6.64, 8.86, 26.87], [7.75, 6.64, 25.75], [5.52, 8.31, 24.52], [3.32, 7.2, 24.52], [5.53, 5.54, 24.52], [7.74, 6.65, 23.29], [4.99, 6.64, 22.08], [6.08, 4.44, 22.08], [6.65, 8.85, 22.16], [7.74, 6.71, 20.77], [5.58, 8.34, 19.76], [3.31, 7.15, 19.7], [5.53, 5.54, 19.6], [7.39, 7.59, 18.39], [7.74, 3.87, 29.17], [5.53, 2.77, 29.17], [7.74, 1.1, 29.57], [9.96, 2.21, 28.24], [7.19, 2.21, 27.01], [8.3, 11.08, 27.01], [8.85, 4.43, 26.87], [9.96, 2.21, 25.75], [7.74, 3.87, 24.52], [5.54, 2.77, 24.52], [7.74, 1.11, 24.52], [9.96, 2.24, 23.29], [7.2, 2.25, 22.11], [8.32, 0.03, 22.1], [8.86, 4.46, 22.09], [9.99, 2.24, 20.79], [7.76, 3.93, 19.7], [5.48, 2.74, 19.76], [7.78, 1.18, 19.67], [9.53, 2.81, 18.43], [1.1, 6.09, 29.17], [9.96, 4.98, 29.17], [1.1, 3.32, 29.57], [3.31, 4.43, 28.24], [0.54, 4.43, 27.01], [1.65, 2.21, 27.01], [2.2, 6.64, 26.87], [3.31, 4.43, 25.75], [1.09, 6.09, 24.52], [9.97, 4.99, 24.52], [1.1, 3.32, 24.52], [3.32, 4.42, 23.29], [0.53, 4.4, 22.03], [1.65, 2.22, 22.08], [2.2, 6.61, 22.09], [3.32, 4.37, 20.77], [1.12, 6.11, 19.64], [9.94, 4.97, 19.64], [1.15, 3.25, 19.57], [3.68, 3.49, 18.39], [3.31, 1.66, 29.17], [1.1, 0.55, 29.17], [3.31, 9.97, 29.57], [5.53, 11.08, 28.24], [2.76, 11.07, 27.01], [3.87, 8.86, 27.01], [4.42, 2.21, 26.87], [5.53, 11.07, 25.75], [3.31, 1.66, 24.52], [1.11, 0.56, 24.52], [3.31, 9.97, 24.52], [5.53, 11.08, 23.34], [2.74, 11.05, 22.1], [3.86, 8.82, 22.11], [4.41, 2.23, 22.16], [5.53, 11.08, 20.96], [3.36, 1.57, 19.8], [1.07, 0.45, 19.68], [3.28, 9.89, 19.68], [5.53, 11.08, 18.86], [9.96, 10.52, 29.17], [7.74, 9.41, 29.17], [9.96, 7.75, 29.57], [1.1, 8.86, 28.24], [9.41, 8.86, 27.01], [10.51, 6.64, 27.01], [11.07, 11.07, 26.87], [1.1, 8.86, 25.75], [9.95, 10.52, 24.52], [7.75, 9.42, 24.52], [9.96, 7.75, 24.52], [1.1, 8.83, 23.29], [9.41, 8.86, 22.08], [10.53, 6.68, 22.03], [11.07, 11.08, 22.11], [1.07, 8.84, 20.79], [9.99, 10.63, 19.68], [7.7, 9.5, 19.8], [9.91, 7.83, 19.57], [1.54, 8.26, 18.43]], "largest_force_eV_per_A": 0.031}, "run_times": ["structure search with the learned potential PET-MAD and D3 (172 atoms): 1,045 s on 16 vCPUs (AMD EPYC).", "r²SCAN+rVV10 relaxation of a slab in our DFT code, 7 runs (72 to 172 atoms): 41 to 1,503 s each on 16 vCPUs (AMD EPYC).", "r²SCAN+rVV10 single point of a slab in our DFT code, 3 runs (172 atoms): 354 to 510 s each on 60 vCPUs (AMD EPYC).", "r²SCAN+rVV10 single point of a slab in our DFT code, 4 runs (72 to 100 atoms): 58 to 471 s each on 16 vCPUs (AMD EPYC)."]}